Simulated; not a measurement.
{"formula": "BaAuInGe2", "space_group": "I4mm", "property": "optical response and colour of a metal", "method": {"name": "r²SCAN", "program": "dft", "known_error": "In our tests on 21 metals, its reflectance near 633 nm missed the measured one by 4 percentage points in the median, but by 19 to 28 in copper, TiN and AuAl₂, and in an earlier test by 38 in VN."}, "notes": ["The spectrum is that of independent particles, without local fields or spin–orbit coupling. The free electrons' damping isn't calculated, but taken as 0.1 eV. The transitions between bands are smeared by 0.1 eV, and their lifetimes, which would smooth peaks and dips, are left out.", "A reflectance is a flat surface's at normal incidence, and the colour is that of its mirror reflection in daylight. They and ε are means over polarisations. The film is free-standing and has that mean ε, and the sunlight is AM1.5G. The sphere is far smaller than the wavelength, and a value for a range is a mean over photon energy. The dip is the lowest clear local minimum from 390 to 750 nm, and its place is only rough.", "r²SCAN puts the filled d bands of Au too high, so any transitions from them begin too low, in a true metal by some tenths of an eV.", "The lowest plasmon is taken as the first energy at which ε₁ rises through zero with an ε₂ under 2, or under 5 if that zero is sharp. The strongest peak of energy loss can lie far higher. Over 8 eV ε₁ often grazes zero, so the plasmon can be many eV wide, and another zero could have counted. Its energy hasn't been tested against measurement."], "values": {"unscreened_plasma_energy_of_free_electrons_eV": 5.41, "least_unscreened_plasma_energy_over_polarisations_eV": 4.03, "polarisation_of_plasmon_and_onset": "across c", "lowest_plasmon_eV": 11.2, "interband_onset_eV": null, "reflectance_percent": {"450 nm": 47, "550 nm": 56, "633 nm": 59, "650 nm": 60}, "permittivity_at_633_nm": {"ε1": -1.1, "ε2": 10}, "dip_in_reflectance": {"wavelength_nm": 430, "reflectance_percent": 45}, "interband_ε2": {"0.5 eV": 86, "0.75 eV": 28, "1 eV": 25, "1.25 eV": 20, "1.5 eV": 13, "2 eV": 10, "3 eV": 13, "5 eV": 6.6}, "plasmonic_quality_−ε1/ε2_at_633_nm": 0.11, "colour_CIELAB": {"L*": 79, "a*": -1, "b*": 8, "C*": 8}, "sunlight_absorbed_by_an_opaque_piece_percent": 38, "daylight_through_a_10_nm_film_percent": 33, "width_of_hyperbolic_range_eV": 0.51, "absorption_of_a_small_sphere_in_water_um2_per_um3": {"400 to 700 nm": 19, "700 to 1350 nm": 5.1}, "mean_interband_ε2_from_800_to_2500_nm": 28}, "structure": {"cell": {"a": 4.786, "c": 10.767}, "sites": [["Ba", "2a", 0, 0, 0], ["Au", "2a", 0, 0, 0.3595], ["In", "2a", 0, 0, 0.6172], ["Ge", "4b", 0, 0.5, 0.2557]], "relaxed_in": "r²SCAN", "starting_structure": "a calculated one from the Open Quantum Materials Database"}, "ground_state": {"method": "r²SCAN", "program": "dft", "energy_above_hull_meV_per_atom": 57, "magnetic_order": "none"}, "notes_on_the_results": {"notes": ["The free electrons' plasma energy is 5.41 eV (6.0 across c and 4.0 along c). The plasmon is given for light polarised across c, where the crystal conducts best. That polarisation's ε₁ first rises through zero at 2.95 eV, but with an ε₂ of 11 that is too damped to count as a plasmon. The lowest zero that is sharp, or has little loss, is the plasmon at 11.20 eV.", "Up to 8 eV, the mean ε₂ of the transitions between bands has a local peak of 14 at 2.3 eV. For light polarised across c, the ε₂ of the transitions between bands is already over 1 at 0.3 eV, the lowest energy that is looked at, so no onset is given. A clear window, in which it stays under 1 just above the plasmon, is looked for only where the plasmon lies under 5 eV.", "At 633 nm, by axis, ε is −9.8 + 10i across c and 16 + 10i along c. Depending on the polarisation, it reflects 67% across c and 41% along c, a contrast of 26 points.", "The absorption of a small sphere of it in water has no strong, clear peak between 0.5 and 5 eV, but rises to 80 μm² per μm³ by 5 eV. The sphere's plasmon needs ε₁ near −3.5 and a small ε₂.", "From 1.42 eV to 1.93 eV the crystal is hyperbolic: ε₁ is negative for one polarisation and positive for another, and in both larger in size than ε₂. The loss matters least at 1.59 eV, where ε is −20 + 15i across c and 9.8 + 7.1i along c. Its lower end is set by the positive ε₁, and just beyond it ε is 7.0 + 7.1i along c. Its upper end is set by the negative ε₁, and just beyond it ε is −10 + 10i across c."]}, "run_times": {"this_property": ["r²SCAN single point with independent-particle optics (5 atoms, 512 k-points, 76 bands, k·p interpolation between the k-points): 70 s on 4 vCPUs (AMD EPYC)."]}}